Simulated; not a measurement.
{"formula": "Rb2PaI2Br4", "space_group": "I4/mmm", "property": "Bader charges", "method": {"name": "r²SCAN+rVV10, with Bader's analysis of the density", "program": "our DFT code", "known_error": "In our tests on over 100 crystals, our DFT code's and VASP's mean charges of an element differed by 0.01 e in the median, and by about 0.3 e at most, in perchlorates, where our DFT code's match a calculation with all the electrons."}, "notes": ["A Bader charge is not an oxidation state: in a salt it's usually smaller, and in an alloy it also counts how the atoms share the space.", "Our own script averages the atoms' charges, and gives any maximum of the density on a bond between two like atoms of a non-metal or metalloid to those atoms.", "The values leave out spin–orbit coupling.", "The remaining notes are on the crystal's structure and ground state.", "Few compounds of Pa have been made, so a missing competing phase is likelier than usual.", "A partly filled 5f shell has several states in r²SCAN, and a calculation can end in one that is up to 0.1 eV per atom above the lowest, with another gap and another ranking of the magnetic orders.", "r²SCAN puts the filled 5f levels of protactinium too high and the empty ones too low, so the real gap may be much wider than r²SCAN's, as it was by 1.5 to 2 eV in our tests of three dioxides.", "With spin–orbit coupling a gap in r²SCAN+rVV10 is usually too narrow, so it needn't be nearer the real one than the gap without.", "r²SCAN+rVV10 can choose the wrong magnetic order, or give one to a crystal that really has none."], "caution": "The crystal's structure or ground state is in some doubt; see the notes after the results.", "values": {"mean_charges_e": {"Rb": 0.88, "Pa": 2.22, "I": -0.64, "Br": -0.67}, "mean_basin_volumes_Å3": {"Rb": 32.1, "Pa": 20.8, "I": 50.9, "Br": 41.4}}, "structure": {"cell": {"a": 7.773, "c": 11.677}, "sites": [["Rb", "4d", 0, 0.5, 0.25], ["Pa", "2a", 0, 0, 0], ["I", "4e", 0, 0, 0.2605], ["Br", "8h", 0.2525, 0.2525, 0]], "relaxed_in": "r²SCAN+rVV10", "starting_structure": "a calculated one from the Alexandria database"}, "ground_state": {"method": "r²SCAN+rVV10", "program": "our DFT code", "energy_above_hull_meV_per_atom": 15, "magnetic_order": "antiferromagnetic", "kind_of_order_is_decided_in_this_method": false}, "notes_on_the_results": {"notes": ["The remaining notes are on the crystal's structure and ground state.", "The ground state's moments on protactinium are the spins alone, without the orbital moments that spin–orbit coupling brings. The real moments on protactinium, and their order, may be quite different, or they may vanish.", "The magnetic order is undecided, since the lowest states are too close to rank with confidence. The spins lie 7.8 Å or more apart and hardly couple, so they would be paramagnetic at all but the lowest temperatures.", "The gap depends on the order: in r²SCAN+rVV10 and on the same k-points, another state, with a net moment of 1.0 μB per formula unit, has a gap that is 0.08 eV narrower."]}, "run_times": {"this_property": ["Our DFT code, r²SCAN+rVV10 single point with Bader charges (18 atoms, 64 k-points, spin-polarised): 40 s on 16 vCPUs (Intel Xeon)."]}}